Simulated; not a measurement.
{"formula": "ZnMo2O4", "space_group": "Fd-3m", "property": "surface energy and band edges", "of": {"face": "(1 1 0)", "terminations": ["MoO2, with ZnMoO2 at 1.54 Å beneath it as cut", "ZnMoO2, with MoO2 at 1.54 Å beneath it as cut"]}, "method": {"name": "r²SCAN+U (U = 2.7 eV on Mo) on a slab, with HSE06 for the band edges that are marked so", "program": "dft"}, "notes": ["The cut breaks 14.7 Mo–O (2.14 to 2.15 Å) and 3.7 Zn–O (1.99 Å) bonds per nm², for the two new faces together.", "The slab's two sides differ, so its energy and stress are their means, and any pair of numbers is in the order of the terminations.", "With a U, the d or f electrons at a face may have several states, and no other was sought.", "The slab is bare and stoichiometric. A learned potential (PET-OMat) chose its cut and starting positions, from which r²SCAN+U relaxed it, with its middle held.", "The remaining notes are on the crystal's structure and ground state.", "The gap in r²SCAN+U may be too narrow, but a U on Mo or W can also open a gap in a crystal that is really a metal.", "r²SCAN+U can choose the wrong magnetic order, or give one to a crystal that really has none."], "caution": "Some of these results are doubtful; see the notes after them.", "structure": {"origin_choice": 2, "cell": {"a": 8.763}, "sites": [["Zn", "8a", 0.125, 0.125, 0.125], ["Mo", "16d", 0.5, 0.5, 0.5], ["O", "32e", 0.2558, 0.2558, 0.2558]], "relaxed_in": "r²SCAN+U (U = 2.7 eV on Mo)", "starting_structure": "a calculated one from the Materials Project", "slab": {"atoms": 84, "thickness_A": 18.5, "surface_cell": {"a": 6.17, "b": 8.84, "gamma": 90.0}}}, "values": {"mean_surface_energy_J_per_m2": null, "ionisation_energy_eV": null, "electron_affinity_eV": null}, "ground_state": {"method": "r²SCAN+U", "program": "dft", "energy_above_hull_meV_per_atom": 0, "magnetic_order": "antiferromagnetic"}, "notes_on_the_results": {"notes": ["Those differ slightly, which adds to the error of any difference between the runs, and can by itself fail a check.", "The slab, or the cell that it's set against, may not have kept the crystal's state of spins and orbitals, since the slab has under a quarter of that cell's gap. So its figures are unreliable, and none is given as a value.", "The remaining notes are on the crystal's structure and ground state.", "The crystal's relaxation began in space group R-3m with 14 atoms in the primitive cell, and ended within 0.03 Å of the higher symmetry of space group Fd-3m.", "In its magnetic order, a distortion strains the crystal by up to 0.9% and shifts atoms by up to 0.04 Å, which is averaged out in the structure that is given.", "A U works against bonds between atoms of Mo or W, and favours moments in their place. In this crystal, atoms of Mo or W have moments, and their polyhedra share edges or faces. Not all such neighbours really bond. But if these do, their moments, their couplings and the gap may be false, and a form with shorter bonds may be more stable. An oxide may also seem much more stable than it is: of 36 with such moments, the U lowered the energy above the hull in 28, and by over 100 meV per atom in 11."], "on_the_method": {"known_error": "None applies, since it gives no value."}}, "run_times": {"this_property": ["The learned potential PET-OMat, first guess at the structure, which DFT may not use (28 atoms): 8 s on 4 vCPUs (Intel Xeon).", "The learned potential PET-OMat, screening and relaxations of candidate slabs, 4 runs: from 76 s (at most 96 atoms, 1 face) to 4.4 min (at most 96 atoms, 5 faces) on 16 vCPUs (Intel Xeon), summing to 12 min.", "r²SCAN+U single point, 29 runs (spin-polarised): from 18 s (28 atoms, 48 k-points) to 9.5 min (84 atoms, 63 k-points, cell with vacuum) on 16 vCPUs (AMD EPYC), summing to 79 min.", "r²SCAN+U single point, 3 runs (54 k-points, spin-polarised, cell with vacuum): from 7.5 min (84 atoms) to 19 min (112 atoms) on 32 vCPUs, summing to 43 min.", "r²SCAN+U relaxation in a fixed cell, 12 runs (spin-polarised, cell with vacuum): from 1.7 min (56 atoms, 6 k-points, 12 steps) to 15 min (84 atoms, 6 k-points, 16 steps) on 16 vCPUs (AMD EPYC), summing to 63 min.", "r²SCAN+U relaxation in a fixed cell (112 atoms, 24 k-points, spin-polarised, cell with vacuum, 7 steps): 12 min on 32 vCPUs (AMD EPYC).", "HSE06 single point with band energies (28 atoms, 24 k-points, bands at 3 k-points, spin-polarised): 2.3 min on 16 vCPUs (AMD EPYC).", "PBEsol+U single point (28 atoms, 8 k-points, spin-polarised): 12 s on 4 vCPUs (AMD EPYC).", "HSE06 single point, 5 runs (spin-polarised): from 5.5 min (28 atoms, 24 k-points) to 65 min (56 atoms, 6 k-points, cell with vacuum) on 16 vCPUs (AMD EPYC), summing to 4.3 h.", "HSE06 single point (84 atoms, 6 k-points, spin-polarised, cell with vacuum): 1.8 h on 32 vCPUs (AMD EPYC).", "r²SCAN+U single point with band energies (28 atoms, 24 k-points, bands at 1 k-point, spin-polarised): 24 s on 4 vCPUs (AMD EPYC).", "r²SCAN+U single point with band energies, 5 runs (spin-polarised, cell with vacuum): from 5.0 min (84 atoms, 20 k-points, bands at 20 k-points) to 10 min (112 atoms, 15 k-points, bands at 17 k-points) on 16 vCPUs (AMD EPYC), summing to 34 min.", "HSE06 single point (84 atoms, 8 k-points, spin-polarised, cell with vacuum): 27 min on 16 vCPUs (AMD EPYC).", "Together these used 214 vCPU-hours.", "These runs were for 6 cuts of its faces together."]}}